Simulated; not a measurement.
{"formula": "CsSrF3", "space_group": "Pm-3m", "property": "surface energy and band edges", "of": {"face": "(1 1 0)", "termination": "half a plane of F, with CsSrF at 1.68 Å beneath it as cut"}, "method": {"name": "r²SCAN on a slab, with HSE06 for the band edges that are marked so", "program": "dft", "known_error": "In our tests on ten faces, ionisation energies were on average 0.4 eV off in HSE06 and 0.8 in r²SCAN, and up to 1.1 and 1.7 too low (MgO), and seven faces' affinities 0.3 and 0.4 eV off on average, and up to 0.9 and 1.2; the surface energy is untested."}, "notes": ["The band edges are the crystal's own, and leave out the face's states in the gap.", "The cut leaves half of one plane on each side, and a face that ends in a whole plane can have very different values.", "The cut breaks 18.7 Cs–F (3.37 Å) and 6.2 Sr–F (2.38 Å) bonds per nm², for the two new faces together.", "The slab is bare and stoichiometric. A learned potential (PET-OMat) chose its cut and starting positions, from which r²SCAN relaxed it, with its middle held. A reconstruction may have been missed.", "The remaining notes are on the crystal's structure and ground state.", "The gap of a halide in r²SCAN is typically 25 to 35% too narrow, by our tests."], "caution": "Some of these results are doubtful; see the notes after them.", "values": {"surface_energy_J_per_m2": 0.45, "ionisation_energy_eV": 7.88, "electron_affinity_eV": 0.7, "ionisation_energy_hse06_eV": 8.94, "electron_affinity_hse06_eV": 0.55, "gap_at_face_eV": 6.23, "filled_surface_states_above_valence_top_eV": 0.72, "empty_surface_states_below_conduction_bottom_eV": 0.23, "tensile_surface_stress_averaged_over_directions_N_per_m": 0.2, "outer_atoms_move_out_from_slab_middle_A": {"F": -0.74}}, "structure": {"cell": {"a": 4.763}, "sites": [["Cs", "1a", 0, 0, 0], ["Sr", "1b", 0.5, 0.5, 0.5], ["F", "3c", 0, 0.5, 0.5]], "relaxed_in": "r²SCAN", "starting_structure": "a calculated one from the Materials Project", "slab": {"atoms": 35, "thickness_A": 23.6, "surface_cell": {"a": 4.76, "b": 6.74, "gamma": 90.0}}}, "ground_state": {"method": "r²SCAN", "program": "dft", "energy_above_hull_meV_per_atom": 18, "magnetic_order": "none"}, "notes_on_the_results": {"notes": ["The lowest of the face's empty states lies only 0.93 eV under the vacuum level, and so may reach well outside the face.", "The gap is wider than any in our tests, so the band edges may be off by more than in those."]}, "run_times": {"this_property": ["The learned potential PET-OMat, first guess at the structure, which DFT may not use (5 atoms): 10 s on 4 vCPUs (AMD EPYC).", "The learned potential PET-OMat, screening and relaxations of candidate slabs, 3 runs (at most 128 atoms): from 65 s (1 face) to 3.4 min (7 faces) on 16 vCPUs (AMD EPYC), summing to 6.7 min.", "r²SCAN single point, 16 runs: from 4 s (5 atoms, 150 k-points) to 79 s (30 atoms, 10 k-points, cell with vacuum) on 4 vCPUs, summing to 7.1 min.", "r²SCAN single point, 9 runs (cell with vacuum): from 18 s (30 atoms, 10 k-points) to 73 s (90 atoms, 6 k-points) on 16 vCPUs (AMD EPYC), summing to 4.6 min.", "r²SCAN relaxation in a fixed cell (15 atoms, 16 k-points, cell with vacuum, 5 steps): 31 s on 4 vCPUs (Intel Xeon).", "r²SCAN relaxation in a fixed cell, 11 runs (cell with vacuum): from 12 s (25 atoms, 16 k-points, 4 steps) to 93 s (90 atoms, 4 k-points, 9 steps) on 16 vCPUs (AMD EPYC), summing to 6.8 min.", "r²SCAN single point with band energies, 6 runs (cell with vacuum): from 16 s (25 atoms, 25 k-points, bands at 17 k-points) to 2.2 min (90 atoms, 6 k-points, bands at 12 k-points) on 16 vCPUs (AMD EPYC), summing to 6.4 min.", "r²SCAN single point with band energies (5 atoms, 54 k-points, bands at 1 k-point): 4 s on 4 vCPUs (AMD EPYC).", "HSE06 single point with band energies (5 atoms, 54 k-points, bands at 1 k-point): 6 s on 16 vCPUs (AMD EPYC).", "HSE06 single point, 5 runs (cell with vacuum): from 17 s (15 atoms, 9 k-points) to 2.1 min (60 atoms, 4 k-points) on 16 vCPUs (AMD EPYC), summing to 4.5 min.", "Together these used 8.3 vCPU-hours.", "These runs were for 6 cuts of its faces together."]}}